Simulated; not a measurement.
{"formula": "ZnCr2SnO6", "space_group": "R3", "property": "surface energy and band edges", "of": {"face": "(1 0 -1 1)", "terminations": ["Zn, with O at 0.30 Å beneath it as cut", "O, with Cr at 0.48 Å, O at 0.98 Å, O at 1.41 Å and Sn at 1.73 Å beneath it as cut"]}, "method": {"name": "r²SCAN+U (U = 1 eV on Cr) on a slab", "program": "dft"}, "notes": ["The cut breaks 12.1 Cr–O (1.98 to 2.03 Å) and 12.1 Zn–O (2.01 to 2.28 Å) bonds per nm², for the two new faces together.", "The slab's two sides differ, so its energy and stress are their means, and any pair of numbers is in the order of the terminations.", "With a U, the d or f electrons at a face may have several states, and no other was sought.", "The slab is bare and stoichiometric. A learned potential (PET-OMat) chose its cut.", "The values leave out spin–orbit coupling.", "The remaining notes are on the crystal's structure and ground state.", "In our tests on oxides, the gap in r²SCAN with a U missed measured ones by 0.5 eV on average, and was about as often too wide as too narrow.", "r²SCAN+U can choose the wrong magnetic order, or give one to a crystal that really has none."], "caution": "Some of these results are doubtful; see the notes after them.", "structure": {"cell": {"a": 5.142, "c": 13.744}, "sites": [["Zn", "3a", 0, 0, 0], ["Cr", "3a", 0, 0, 0.2149], ["Cr", "3a", 0, 0, 0.7165], ["Sn", "3a", 0, 0, 0.5111], ["O", "9b", 0.0388, 0.6853, 0.7877], ["O", "9b", 0.047, 0.3574, 0.2858]], "relaxed_in": "r²SCAN+U (U = 1 eV on Cr)", "starting_structure": "a calculated one from the Alexandria database", "slab": {"atoms": 50, "thickness_A": 21.2, "surface_cell": {"a": 5.14, "b": 5.46, "gamma": 118.1}}}, "values": {"mean_surface_energy_J_per_m2": null, "ionisation_energy_eV": null, "electron_affinity_eV": null}, "ground_state": {"method": "r²SCAN+U", "program": "dft", "energy_above_hull_meV_per_atom": 104, "magnetic_order": "ferromagnetic"}, "notes_on_the_results": {"notes": ["Those differ slightly, which adds to the error of any difference between the runs, and can by itself fail a check.", "As cut, the slab has an electric field inside, from a polar cut or from charge that passes between its sides, and it wasn't relaxed. Another termination of this face needn't have one. Such a field tilts a slab's levels, and makes its energy depend on its thickness. So its figures are unreliable, and none is given as a value."], "on_the_method": {"known_error": "None applies, since it gives no value."}}, "run_times": {"this_property": ["The learned potential PET-OMat, first guess at the structure, which DFT may not use (10 atoms): 9 s on 4 vCPUs (Intel Xeon).", "The learned potential PET-OMat, screening and relaxations of candidate slabs, 6 runs (at most 96 atoms): from 41 s (1 face) to 4.9 min (14 faces) on 16 vCPUs, summing to 12 min.", "r²SCAN+U single point, 26 runs (spin-polarised): from 19 s (40 atoms, 9 k-points, cell with vacuum) to 16 min (60 atoms, 88 k-points, cell with vacuum) on 16 vCPUs, summing to 1.9 h.", "r²SCAN+U single point, 7 runs (10 atoms, spin-polarised): from 34 s (96 k-points) to 3.5 min (360 k-points) on 4 vCPUs (Intel Xeon), summing to 7.5 min.", "r²SCAN+U single point, 2 runs (50 atoms, spin-polarised, cell with vacuum): 2.2 min (16 k-points) and 10 min (121 k-points) on 16 vCPUs (Intel Xeon).", "r²SCAN+U relaxation in a fixed cell, 9 runs (spin-polarised, cell with vacuum): from 77 s (40 atoms, 9 k-points, 6 steps) to 12 min (80 atoms, 15 k-points, 8 steps) on 16 vCPUs (Intel Xeon), summing to 39 min.", "HSE06 single point (10 atoms, 4×4×4 k-mesh, spin-polarised): 21 s on 16 vCPUs (Intel Xeon).", "r²SCAN+U single point with band energies (10 atoms, 4×4×4 k-mesh, bands at 1 k-point, spin-polarised): 15 s on 4 vCPUs (Intel Xeon).", "r²SCAN+U single point with band energies, 3 runs (spin-polarised, cell with vacuum): from 4.2 min (80 atoms, 24 k-points, bands at 22 k-points) to 5.4 min (80 atoms, 12 k-points, bands at 22 k-points) on 16 vCPUs, summing to 14 min.", "HSE06 single point, 4 runs (spin-polarised, cell with vacuum): from 4.6 min (50 atoms, 8 k-points) to 9.6 min (40 atoms, 12 k-points) on 16 vCPUs, summing to 26 min.", "Together these used 58 vCPU-hours.", "These runs were for 7 cuts of its faces together."]}}